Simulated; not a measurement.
{"formula": "YBr2F", "space_group": "Immm", "property": "relaxed structure and formation energy", "method": {"name": "r²SCAN+rVV10", "program": "dft", "known_error": "On layered crystals in our tests, it missed measured formation enthalpies by 0.08 eV per atom and volumes by 1.9% on average. Its competing phases and elements may have used any of our builds. Put on one zero, their energies agreed within 0.13 meV per atom in nine of ten, but about one magnetic run in fifty ended in another state."}, "notes": ["A learned potential took the relaxation's first steps, and DFT finished it. No distortion of lower symmetry was looked for, except any that an order of spins or orbitals brings, so the crystal may be unstable against one.", "The hull is built from a list of measured and predicted phases of these elements, in the same method. Most of those were relaxed by a learned potential and then loosely by DFT, which in a few left the potential's cell as it was.", "In our tests the cohesive energies of 22 transition metals missed by 0.4 eV per atom on average, and a compound carries its elements' errors in proportion.", "The formation energy is relative to hcp Y (ferromagnetic in r²SCAN+rVV10, unlike the real metal; the moments lower that metal by about 40 meV per Y atom), solid Br₂ and F₂ molecules.", "The gap of a halide in r²SCAN+rVV10 is typically 25 to 35% too narrow, by our tests."], "values": {"formation_energy_eV_per_atom": -2.894, "energy_above_hull_meV_per_atom": 51, "cohesive_energy_eV_per_atom": 4.94, "band_gap_eV": 3.98, "gap_is_direct": false, "least_direct_gap_eV": 4.11, "density_g_per_cm3": 3.94, "volume_Å3_per_atom": 28.21, "magnetic_order": "none", "dimensions_of_bonding": 2, "is_polar": false, "nearest_neighbours_Å": {"Y–F": 2.15, "Y–Br": 2.81}, "neighbours": {"Y": "2 F at 2.15 Å (180° apart) and 4 Br at 2.81 Å [YF₂Br₄ octahedron, angles 86 to 94°]", "Br": "2 Y at 2.81 Å (94° apart)", "F": "2 Y at 2.15 Å (180° apart)"}, "lowest_mixture_of_other_formulas": [{"formula": "YBr3", "space_group": "C2/m", "share_of_atoms": 0.667, "formation_energy_eV_per_atom": -2.13, "structure_is_from": "the Materials Project"}, {"formula": "YF3", "space_group": "Pnma", "share_of_atoms": 0.333, "formation_energy_eV_per_atom": -4.542, "structure_is_from": "the Materials Project"}], "energy_above_that_mixture_meV_per_atom": 41}, "structure": {"cell": {"a": 4.106, "b": 4.307, "c": 12.758}, "sites": [["Y", "2a", 0, 0, 0], ["Br", "4j", 0.5, 0, 0.1501], ["F", "2d", 0.5, 0, 0.5]], "relaxed_in": "r²SCAN+rVV10", "before_relaxation": {"source": "a calculated one from the Alexandria database", "space_group": "Immm", "cell": {"a": 4.134, "b": 4.374, "c": 14.571}, "sites": [["Y", "2a", 0, 0, 0], ["Br", "4j", 0.5, 0, 0.1328], ["F", "2d", 0.5, 0, 0.5]]}}, "notes_on_the_results": {"notes": ["Through its 4 Br and 2 F, Y shares edges with 2 Y, and corners with 2 Y (Y–F–Y 180°).", "The strongest bonds, judged by their lengths, form layers, and the shortest contact between those is Br–Br at 3.92 Å.", "The crystal lies 51 meV per atom above another structure of this formula, one from our own calculations in space group P6_3/mmc. That structure has a formation energy of −2.945 eV per atom and 23.7 Å³ per atom, and is listed with 8 atoms in its primitive cell. On its own mesh of k-points, that structure's gap is 4.2 eV in r²SCAN+rVV10.", "No moments survive from a start with parallel spins.", "The band gap is indirect, from a point near k = (0.37, 0, 1) to the zone-boundary point k = (0, 0, 1). The least direct gap lies at the zone-boundary point k = (0, 0, 1). Here k is in the reciprocal axes of the conventional cell."]}, "run_times": {"relaxation_and_ground_state": ["The learned potential PET-MAD, first guess at the structure, which DFT may not use (4 atoms): 13 s on 4 vCPUs (AMD EPYC).", "r²SCAN+rVV10 single point (4 atoms, 72 k-points, spin-polarised): 9 s on 4 vCPUs (Intel Xeon).", "r²SCAN+rVV10 relaxation, 3 runs (4 atoms): from 8 s (120 k-points, 2 steps) to 13 s (72 k-points, 7 steps) on 4 vCPUs (Intel Xeon), summing to 33 s.", "r²SCAN+rVV10 single point with band energies, 2 runs (4 atoms, 120 k-points): 7 s (bands at 11 k-points) and 10 s (bands at 107 k-points) on 4 vCPUs (Intel Xeon).", "Together these used 4.8 vCPU-minutes."]}}